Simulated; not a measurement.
{"formula": "BaCu4VO(PO4)4", "space_group": "P42_12", "property": "magnetic ordering temperature, exchange couplings and magnons", "method": {"name": "r²SCAN+U (U = 3 eV on Cu and 1 eV on V) fit to collinear orders' energies, with a classical Monte Carlo", "program": "The DFT code and UppASD 6.0.2", "known_error": "On oxides and fluorides with a U it was mostly too low, and came within a quarter of the measured ordering temperature for 7 of 9 in our first test but only 1 of 11 in a second, where it gave 0.1 to 2 times the measured one, and it was far too high for a ferromagnetic iodide."}, "notes": ["These values belong to the calculated collinear order, which may well not be the real one, and another order would have others.", "The couplings are from the energies of collinear orders, with the relaxed crystal held. 23 runs were made, in cells of up to 108 atoms. The k-meshes have 8 to 16 points.", "Without a U, this fit gave KCuF₃ five times its measured temperature, so with spins on Cu its temperatures may be far too high.", "The Curie–Weiss temperature is much rougher than an ordering temperature, and can have the wrong sign where couplings compete.", "A coupling's neighbours are the number of such pairs that an atom of its first site has, on average.", "With the same couplings, quantum spins S would have mean-field and Curie–Weiss temperatures (S + 1)/S times as large as these classical ones.", "With a U the couplings and magnons may still be too strong. Classical spins order too low, which can hide that in the temperature.", "The remaining notes are on the crystal's structure and ground state.", "In our tests on ten oxides and oxychlorides of divalent Cu, the gap in r²SCAN with a U missed measured ones by 0.4 eV on average, and was from 1.0 too narrow to 0.4 too wide.", "r²SCAN+U can choose the wrong magnetic order, or give one to a crystal that really has none."], "caution": "Some of these results are doubtful; see the notes after them.", "structure": {"cell": {"a": 9.564, "c": 7.183}, "sites": [["Ba", "2a", 0, 0, 0], ["Cu", "8g", 0.0165, 0.2664, 0.403], ["V", "2c", 0, 0.5, 0.9795], ["P", "8g", 0.1864, 0.7218, 0.7383], ["O", "2c", 0, 0.5, 0.2074], ["O", "8g", 0.0982, 0.6693, 0.9014], ["O", "8g", 0.1201, 0.8408, 0.2717], ["O", "8g", 0.1328, 0.653, 0.5533], ["O", "8g", 0.1585, 0.1836, 0.2431]], "relaxed_in": "r²SCAN+U (U = 3 eV on Cu and 1 eV on V)", "starting_structure": "a measured one from the Crystallography Open Database"}, "values": {"neel_temperature_K": 10, "mean_field_temperature_K": 32, "curie_weiss_temperature_K": -43, "model_keeps_the_order": null, "magnon_bandwidth_meV": null, "mean_spins_with_what_they_induce_μB": {"Cu": 1.0, "V": 1.0}, "chief_couplings": [{"pair": "Cu–Cu", "distance_Å": 3.17, "neighbours": 2, "spins": "opposed", "J_meV": -2.37}, {"pair": "Cu–Cu", "distance_Å": 3.66, "neighbours": 1, "spins": "half opposed", "J_meV": -0.05}, {"pair": "Cu–Cu", "distance_Å": 4.07, "neighbours": 1, "spins": "half opposed", "J_meV": -0.02}, {"pair": "Cu–Cu", "distance_Å": 4.48, "neighbours": 1, "spins": "parallel", "J_meV": -0.22}, {"pair": "Cu–Cu", "distance_Å": 4.99, "neighbours": 2, "spins": "half opposed", "J_meV": -0.42}, {"pair": "Cu–Cu", "distance_Å": 5.11, "neighbours": 1, "spins": "opposed", "J_meV": -0.04}, {"pair": "Cu–V", "distance_Å": 3.78, "neighbours": 1, "spins": "half opposed", "J_meV": -0.52}, {"pair": "Cu–V", "distance_Å": 4.71, "neighbours": 1, "spins": "half opposed", "J_meV": 0.04}, {"pair": "Cu–V", "distance_Å": 5.95, "neighbours": 1, "spins": "opposed", "J_meV": -3.14}, {"pair": "Cu–V", "distance_Å": 6.2, "neighbours": 1, "spins": "parallel", "J_meV": -0.36}]}, "ground_state": {"method": "r²SCAN+U", "program": "dft", "energy_above_hull_meV_per_atom": 0, "magnetic_order": "antiferromagnetic"}, "notes_on_the_results": {"notes": ["They are fitted to E = −Σ J e·e over pairs of unit vectors, so a positive J favours parallel spins. There are 16 couplings, out to 7.1 Å, which take in those of longer bonds. Of the couplings, 6 are too small to tell from none, and taken as none. The fit misses the energies by 0.01 meV per spin, where those energies span 9.6 meV per spin.", "All of one atom's couplings add up to: Cu +7.34, V +11.1 meV. In such a sum each counts as positive where it favours this order. In the model, parallel spins lie 9.6 meV per spin above this order, with the structure held.", "Cooled in UppASD, the model ends in a spiral or canted state, 0.01 meV per spin below this order. That gain is 0.3% of the cooled state's energy. In that state the Cu–V pairs at 3.78 Å that are parallel in this order have a mean cosine of −0.06, and the Cu–V pairs at 3.78 Å that are opposed in this order have a mean cosine of −0.04. The gain is under twice what the fit misses its own energies by, so it doesn't show which state is really lower.", "In a classical Monte Carlo (UppASD) the cooled state orders at 10 K, against 32 K in mean field. That state isn't the collinear order that was calculated, but is nearly level with it and has no net moment either, so its temperatures are taken for the crystal's. In one direction its order has next to no stiffness, since its layers or chains are hardly coupled or since couplings cancel, and a lone layer or chain of such spins never quite orders. So the Monte Carlo's figure is only an estimate: the temperature at which the order spreads across the finite sample that was simulated, or across one of its layers. Whether and where the real crystal orders would depend on its anisotropy and on quantum fluctuations, which are left out."]}, "run_times": {"this_property": ["r²SCAN+U single point, 23 runs (spin-polarised): from 25 s (54 atoms, 16 k-points) to 83 s (108 atoms, 8 k-points) on 16 vCPUs (AMD EPYC), summing to 20 min.", "UppASD, classical Heisenberg Monte Carlo temperature scan with the model's ground state (20 spins and 128 couplings per cell, supercells of some thousands of spins): 1.9 min on 16 vCPUs (AMD EPYC).", "Together these used 5.7 vCPU-hours."]}}